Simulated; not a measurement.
{"formula": "Hf3FeGe3", "space_group": "C2/m", "property": "magnetic ground state among collinear orders", "method": {"name": "r²SCAN", "program": "dft", "known_error": "On metals of V to Ni other than oxides and halides in our tests, it told rightly whether a magnet has a net moment or is an antiferromagnet in 82 of 96, made strong magnets' net moments 14% too large on average, and gave moments to 13 of 22 that have no magnetic order. Its competing phases and elements may have used any of our builds. Put on one zero, their energies agreed within 0.13 meV per atom in nine of ten, but about one magnetic run in fifty ended in another state."}, "notes": ["The moments are spins alone, and a site's is that within a sphere whose radius is about 0.4 of its atom's shortest bond.", "A label such as Hf1 counts that element's sites, in the structure's order.", "The values with spin–orbit coupling rest on a further run, with no atom moved and the spins started along c. All the others leave it out.", "r²SCAN puts the magnetic metals Cr, Fe and Co too low in energy beside many of their compounds, so one that has been made can seem unstable, most of all where that element is among its competing phases.", "Plain r²SCAN's moments in the antiferromagnetic metals that we tested were about right where the measured ones are large, but 1 to 2 μB too high where those are about 2 μB or less. Plain r²SCAN also gives moments, small or large, to many metals that have no magnetic order."], "caution": "Some of these results are doubtful; see the notes after them.", "structure": {"cell": {"a": 10.03, "b": 3.886, "c": 13.103, "beta": 110.27}, "sites": [["Hf", "4i", 0.0261, 0, 0.3796], ["Hf", "4i", 0.1033, 0, 0.9192], ["Hf", "4i", 0.2434, 0, 0.2263], ["Fe", "4i", 0.2689, 0, 0.5946], ["Ge", "4i", 0.3654, 0, 0.4487], ["Ge", "4i", 0.375, 0, 0.9262], ["Ge", "4i", 0.4708, 0, 0.7644]], "relaxed_in": "r²SCAN", "starting_structure": "a calculated one from the Alexandria database"}, "values": {"magnetic_order": "antiferromagnetic", "kind_of_order_is_decided_in_this_method": true, "net_moment_μB_per_formula_unit": 0.0, "site_moments_μB": {"Hf1": [0.03, -0.03], "Fe": [2.07, -2.07]}, "with_spin_orbit": {"sizes_of_spin_moments_μB": {"Fe": 2.07}}, "without_it_on_the_same_k_points": {"sizes_of_spin_moments_μB": {"Fe": 2.07}}, "list_of_orders": [{"order": "the ground state's order (spins opposed in half of the Fe–Fe pairs at 3.12 Å, all at 5.24 Å, all at 6.02 Å and none at 10.00 Å)", "energy_meV_per_magnetic_atom": -12.2}, {"order": "spins opposed in half of the Fe–Fe pairs at 3.12 Å, none at 5.24 Å, all at 6.02 Å and none at 10.00 Å", "energy_meV_per_magnetic_atom": -11.7}, {"order": "spins opposed in half of the Fe–Fe pairs at 3.12 Å, none at 5.24 Å, all at 6.02 Å and all at 10.00 Å", "energy_meV_per_magnetic_atom": -11.0}, {"order": "spins opposed in half of the Fe–Fe pairs at 3.12 Å, all at 5.24 Å, none at 6.02 Å and none at 10.00 Å", "energy_meV_per_magnetic_atom": -9.8}, {"order": "parallel spins", "energy_meV_per_magnetic_atom": 0}, {"order": "spins opposed in all of the Fe–Fe pairs at 3.12 Å, none at 5.24 Å, none at 6.02 Å and none at 10.00 Å", "energy_meV_per_magnetic_atom": 58}]}, "ground_state": {"method": "r²SCAN", "program": "dft", "energy_above_hull_meV_per_atom": 35}, "notes_on_the_results": {"notes": ["By their coarse meshes of k-points, the list's energies can be several meV off.", "Spins are opposed in half of the Fe–Fe pairs at 3.07 Å and in all at 3.89 Å.", "This is the lowest state found from 20 collinear starts. The list's distances and energies, per Fe, are from rougher runs with fewer k-points, on the structure relaxed from parallel spins. With the two compared states relaxed and with the full k-points, this state lies 44 meV per Fe below parallel spins. The list leaves out further states, from −9.5 up.", "In its magnetic order, a distortion shifts atoms by up to 0.02 Å, which is averaged out in the structure that is given."]}}